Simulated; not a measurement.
{"formula": "TlMnCl3", "space_group": "Pm-3m", "property": "the elastic constants, and the bulk, shear and Young's moduli", "method": {"name": "small strains, starting from the crystal as relaxed in RPBE", "program": "our DFT code", "run_in": "RPBE", "as_run": ["Our DFT code strained the relaxed crystal, in RPBE."], "in_general": "The cell is strained slightly along each independent direction, its atoms are relaxed, and the elastic constants are read from the stresses, in the ground state's own method and magnetic order. The moduli are Hill's means for a dense polycrystal at 0 K. They say how a perfect crystal gives at first, and nothing of when it yields or breaks. Our DFT code, VASP or ABINIT gives the forces and stresses, and our own scripts fit the constants to them. Outside our DFT code they also relax the atoms, and they correct VASP's stress for its cutoff."}, "notes": ["Our DFT code strained the relaxed crystal, in RPBE."], "values": {"bulk_modulus_in_GPa": 27, "shear_modulus_in_GPa": 13, "Young's_modulus_in_GPa": 34}, "structure": {"cell": {"a": 5.165}, "sites": [["Tl", "1a", 0, 0, 0], ["Mn", "1b", 0.5, 0.5, 0.5], ["Cl", "3c", 0, 0.5, 0.5]], "relaxed_in": "RPBE", "starting_structure": "a calculated one from the Materials Project"}, "notes_on_the_results": {"notes": ["Elastic constants in GPa (atoms relaxed under strains of about 1%): C₁₁ = 42.3, C₁₂ = 19.5, C₄₄ = 14.3.", "A polycrystal, by Hill's mean: bulk modulus 27.1 GPa, shear modulus 13.0 GPa, Young's modulus 33.7 GPa, Poisson's ratio 0.29."]}, "run_times": {"this_calculation": ["Our DFT code, RPBE relaxation in a fixed cell for the elastic constants, 3 runs (10 atoms, 4×4×4 k-mesh, spin-polarised, 1 step): 5 to 8 s each on 4 vCPUs (AMD EPYC), summing to 21 s."]}}